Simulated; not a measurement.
{"formula": "Sr2ScWO6", "space_group": "P-1", "property": "a calculation that gave no result", "of": {"calculation": "magnetocrystalline anisotropy", "settings": {"functional": "r2SCAN", "self-consistent": false}}, "method": {"name": "magnetocrystalline anisotropy, for the crystal as relaxed in r²SCAN+U (U = 3 eV on W)", "program": "dft"}, "notes": ["The remaining notes are on the crystal's structure and ground state.", "The crystal's structure is within 0.1 Å of space group C2/m.", "The gap in r²SCAN+U may be too narrow, but a U on Mo or W can also open a gap in a crystal that is really a metal.", "The magnetic orders were compared without spin–orbit coupling, which is strong on W, and can change which is lowest.", "r²SCAN+U can choose the wrong magnetic order, or give one to a crystal that really has none.", "A U can give moments to a compound with one d electron that really has none, as it does the metal SrVO₃, and VO₂, whose ions really pair.", "With a U, an order of the d orbitals can distort a crystal far more than it really does."], "caution": "The crystal's structure or ground state is in some doubt; see the notes after the results.", "structure": {"cell": {"a": 5.655, "b": 5.661, "c": 5.661, "alpha": 119.35, "beta": 91.4, "gamma": 118.99}, "sites": [["Sr", "2i", 0.2424, 0.492, 0.7506], ["Sc", "1a", 0, 0, 0], ["W", "1f", 0.5, 0, 0.5], ["O", "2i", 0.2179, 0.9992, 0.7091], ["O", "2i", 0.2213, 0.5088, 0.22], ["O", "2i", 0.3267, 0.0613, 0.2598]], "relaxed_in": "r²SCAN+U (U = 3 eV on W)", "starting_structure": "a calculated one from the Open Quantum Materials Database"}, "ground_state": {"method": "r²SCAN+U", "program": "dft", "energy_above_hull_meV_per_atom": 0, "magnetic_order": "antiferromagnetic"}, "notes_on_the_results": {"notes": ["The anisotropy is not settled, since r²SCAN loses the gap that the crystal has in its ground state; and since the spins' response to spin–orbit coupling could not be solved in second variation. The finest k-mesh has 168 points, with a smearing of 0.1 eV.", "The remaining notes are on the crystal's structure and ground state.", "The crystal's relaxation began in space group Fm-3m with 10 atoms in the primitive cell, and didn't keep that symmetry.", "The lowest calculated mixture of competing phases rests on the fitted energy of W, with which that metal's compounds are usually off by 0.1 eV for each of its atoms, and seldom by over 0.3. Alloys and other metal-rich compounds of W are left out in r²SCAN+U, and one of them might lower the mixture."]}, "run_times": {"this_calculation": ["r²SCAN single point with force-theorem magnetic anisotropy, stopped by an error (20 atoms, 32 k-points, spin-polarised): 27 s on 16 vCPUs (AMD EPYC).", "r²SCAN single point, 2 runs (20 atoms, spin-polarised): 31 s (32 k-points) and 2.0 min (168 k-points) on 16 vCPUs (Intel Xeon).", "pymatgen, Ewald sums of magnetic dipoles: 1 s on 4 vCPUs (Intel Xeon).", "Together these used 48 vCPU-minutes."]}}